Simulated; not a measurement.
{"formula": "YPd2Zn5", "space_group": "Immm", "property": "plasma frequency and Fermi velocity", "method": {"name": "r²SCAN", "program": "The DFT code and BoltzTraP2 26.3.1", "known_error": "In our tests on 28 metals, its plasma frequencies missed the measured ones by 13% in the median and were mostly too high, most of all in the magnets Fe and FeSn, at 1.7 and 2.6 times the measured."}, "notes": ["BoltzTraP2 interpolated the bands from 755 irreducible k-points. The sums over the Fermi surface are at 300 K, without spin–orbit coupling. The plasma frequency is Drude's, unscreened. All electrons are taken to have one mean free path λ, which isn't calculated. Correlations that make electrons heavier are left out."], "values": {"plasma_frequency_eV": 5.45, "rms_fermi_velocity_1e5_m_per_s": 7.25, "resistivity_times_mean_free_path_1e-16_ohm_m2": 12.5, "lowest_plasma_frequency_eV": 4.71, "highest_plasma_frequency_eV": 5.95, "resistivity_times_mean_free_path_along_best_axis_1e-16_ohm_m2": 10.5, "resistivity_times_mean_free_path_along_worst_axis_1e-16_ohm_m2": 16.4}, "structure": {"cell": {"a": 3.741, "b": 7.346, "c": 9.861}, "sites": [["Y", "2a", 0, 0, 0], ["Pd", "4j", 0.5, 0, 0.2427], ["Zn", "2d", 0.5, 0, 0.5], ["Zn", "8l", 0, 0.1892, 0.3617]], "relaxed_in": "r²SCAN", "starting_structure": "a calculated one from the Alexandria database"}, "ground_state": {"method": "r²SCAN", "program": "dft", "energy_above_hull_meV_per_atom": 93, "magnetic_order": "none"}, "notes_on_the_results": {"notes": ["The plasma frequency is 5.95 eV along a, 5.61 along c and 4.71 along b, with a root mean square of 5.45. On their own k-mesh, these sums have 0.37 states per eV and atom at the Fermi level.", "The resistivity times λ is 10.5 × 10⁻¹⁶ Ω m² along a, 11.9 along c and 16.4 along b, with a harmonic mean of 12.5."]}, "run_times": {"this_property": ["r²SCAN single point with band energies (8 atoms, 384 k-points, bands at 114 k-points): 23 s on 4 vCPUs (Intel Xeon).", "r²SCAN single point with band energies, 4 runs (8 atoms, 384 k-points): from 11 s (bands at 268 k-points) to 14 s (bands at 755 k-points) on 16 vCPUs (AMD EPYC), summing to 52 s.", "BoltzTraP2, band interpolation and Boltzmann transport, 3 runs (8 atoms, 6 bands): from 13 s (114 irreducible k-points) to 13 s (755 irreducible k-points) on 4 vCPUs (AMD EPYC), summing to 39 s.", "Together these used 18 vCPU-minutes."]}}